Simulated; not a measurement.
{"formula": "C14H11NO", "space_group": "P-1", "property": "band gap", "method": {"name": "HSE06, without phonons or spin–orbit coupling, but for the values that name the coupling", "program": "dft", "known_error": ""}, "notes": ["Coordinates of k are in the reciprocal axes of the conventional cell."], "values": {"band_gap_eV": 3.79, "gap_type": "direct", "valence_top_at": "zone-boundary point k = (0, 0.5, 0.5)", "conduction_bottom_at": "zone-boundary point k = (0, 0.5, 0.5)", "least_direct_gap_eV": 3.79, "band_gap_with_spin_orbit_eV": 3.79}, "structure": {"cell": {"a": 5.619, "b": 8.442, "c": 10.959, "alpha": 77.21, "beta": 86.46, "gamma": 79.03}, "sites": [["C", "2i", 0.0863, 0.2424, 0.0075], ["C", "2i", 0.1, 0.0386, 0.203], ["C", "2i", 0.0968, 0.4664, 0.2966], ["C", "2i", 0.1126, 0.7462, 0.3118], ["C", "2i", 0.115, 0.2441, 0.6286], ["C", "2i", 0.1289, 0.523, 0.6427], ["C", "2i", 0.1358, 0.8877, 0.7674], ["C", "2i", 0.147, 0.6844, 0.9623], ["C", "2i", 0.2077, 0.1061, 0.0902], ["C", "2i", 0.2162, 0.6001, 0.2752], ["C", "2i", 0.2375, 0.8925, 0.2913], ["C", "2i", 0.2335, 0.3791, 0.6045], ["C", "2i", 0.2557, 0.7485, 0.8502], ["C", "2i", 0.2665, 0.9419, 0.6482], ["H", "2i", 0.1726, 0.2929, 0.9199], ["H", "2i", 0.1808, 0.3529, 0.2685], ["H", "2i", 0.2239, 0.6265, 0.6246], ["H", "2i", 0.2412, 0.5767, 0.0257], ["H", "2i", 0.2535, 0.9246, 0.3818], ["H", "2i", 0.3507, 0.1229, 0.5126], ["H", "2i", 0.3919, 0.0514, 0.0689], ["H", "2i", 0.395, 0.5915, 0.2308], ["H", "2i", 0.4074, 0.3698, 0.5553], ["H", "2i", 0.4208, 0.8604, 0.2541], ["H", "2i", 0.4356, 0.6923, 0.8239], ["O", "2i", 0.4188, 0.8393, 0.6056], ["N", "2i", 0.2279, 0.1021, 0.5857]], "relaxed_in": "r²SCAN+rVV10", "starting_structure": "a measured one from the Crystallography Open Database"}, "ground_state": {"method": "r²SCAN+rVV10", "program": "dft", "energy_above_hull_meV_per_atom": 157, "band_gap_eV": 3.03, "magnetic_order": "none"}, "notes_on_the_results": {"notes": ["Spin–orbit coupling doesn't change the gap in r²SCAN on this structure, and so is taken not to change HSE06's.", "The remaining notes are on the crystal's structure and ground state.", "Its volume ends 7% smaller than in the measured structure from which it began. The calculation leaves out thermal and zero-point expansion."]}, "run_times": {"this_property": ["HSE06 single point with band energies (54 atoms, 12 k-points, bands at 4 k-points): 12 s on 16 vCPUs (AMD EPYC).", "r²SCAN single point, 2 runs (54 atoms): 9 s (24 k-points) and 23 s (84 k-points) on 16 vCPUs (Intel Xeon).", "r²SCAN single point with band energies, 3 runs (54 atoms, 24 k-points): from 14 s (bands at 15 k-points) to 32 s (bands at 110 k-points) on 16 vCPUs (Intel Xeon), summing to 66 s.", "r²SCAN+SOC single point with band energies (54 atoms, 24 k-points, with a search for the band edges over many further k-points): 13 s on 16 vCPUs (AMD EPYC).", "Together these used 33 vCPU-minutes.", "Of these, the runs added for a study of the band edges with spin–orbit coupling (methods run: r²SCAN, r²SCAN+SOC) used 30 vCPU-minutes.", "A calculation may also rest on runs that weren't added for it."]}}